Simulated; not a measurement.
{"material": "amorphous SiO₂/largely crystalline HfO₂ with an oxide layer of 75% Be and 25% Ce", "family": "dipole layers between amorphous silica and largely crystalline hafnia", "design": {"dopant": "Be", "codopant": "Ce", "share": 25}, "added_cations_1e14_per_cm2": {"Be": 5.44, "Ce": 1.81}, "method": "Learned potentials made this structure. NEP89 quenched the two films, and PET-MAD relaxed them, and then, with every mass set to 25 u, melted the middle of the stack at 5000 K, held it at 3200 K for 4.5 ps, cooled it to 1400 K in 9 ps and then to 100 K, and relaxed it. r²SCAN at 500 eV (PAW, Γ point, dipole correction) then relaxed it for up to 12 steps, towards 0.12 eV/Å. Atoms tagged 0 stayed where the potentials put them, and those tagged 2 moved as one body. The undoped stacks' and crystalline oxides' values were calculated beforehand in the DFT code, with the same PAW files. A threshold shift is the vacuum step of a blank, which is the same stack with a layer of HfO₂, less this stack's.", "check_against_measurements": "This method missed its check: for six elements, differences between mean shifts were 0.32 V off, where 0.25 was allowed and predicting no change gives 0.44. That supports a large change's direction, and not its size. The other quantities are unchecked. No measured shift was compared for Be. No measured shift was compared for Ce.", "limits": "There is no silicon channel, gate metal or fixed charge, and the layer was put at the interface by hand. The potentials have no explicit long-range electrostatics. PET-MAD's energies favour large dipoles more than r²SCAN's do, so it probably exaggerates differences between layers. The slab's free faces can set its gap. The melt's height is fixed by an assumed volume for each oxide, which the added thickness mostly repeats.", "note": "This is one small glass. Its step scatters from glass to glass by 0.6 to 1.2 V, depending on the layer, so only the mean of many is a prediction. A state's shares are as the DFT code divides it among the atoms, and another division would give other shares.", "zero_of_the_shifts": "The blank only adds HfO₂ to HfO₂, which should shift nothing, yet its vacuum step lies 0.26 ± 0.05 V from that of the stack with no layer, for an unknown cause. So the zero of these shifts is unsure by about that much, and those from the blank were mostly more negative than the measured ones. This layer's mean shift is negative from the blank and positive from the stack with no layer, so the calculation doesn't show which way it moves a threshold.", "threshold_shift_of_all_cells_V": {"mean": -0.1, "standard_error": 0.067, "cells": 124, "mean_from_the_stack_with_no_layer": 0.153}, "r2SCAN": {"vacuum_step_hafnia_less_silica_eV": -1.957, "slab_gap_eV": 1.279, "highest_filled_state_shares": {"Si": 0.03, "O": 0.91, "Hf": 0.0, "Be": 0.01, "Ce": 0.06}, "lowest_empty_state_shares": {"Si": 0.0, "O": 0.03, "Hf": 0.0, "Be": 0.0, "Ce": 0.96}, "threshold_shift_V": 0.331, "largest_force_left_eV_per_angstrom": 0.164, "dopants": {"Be": {"effective_coordination_number": 3.22, "oxygen_bond_angstrom": 1.572, "share_of_its_oxygens_on_Si": 0.67, "share_of_its_oxygens_on_Hf": 0.2}, "Ce": {"effective_coordination_number": 4.23, "oxygen_bond_angstrom": 2.199, "share_of_its_oxygens_on_Si": 0.5, "share_of_its_oxygens_on_Hf": 0.4}}, "Si_O_Si_bridges": 41, "oxygens_on_one_Si": 14, "O_O_bonds": 0}, "structure_from_the_learned_potentials": {"cell_angstrom": [10.5, 10.5, 28.0], "elements": "Si Si O O Si O O Si O Si Si Si O O O O Si Si O O O O Si O O O O O Si O Si O O O O O Si O Si O Si O O O O O O O O O Si O Si Si Si Si O Si O O O O O Si Si O O O O O O Si O O O O O O Hf O O O O O Hf O O Hf O Hf O O Hf O O O Hf Hf O Hf Hf O O Hf O O O O Hf Hf O Hf Hf Hf O O O O Hf O O O O O O O Hf O Hf Hf O O Hf O O O O Hf Hf Hf O Hf O O Be Be O O Be O O O Be O Be O Be O Ce Ce O O", "tags": "100111101110010111010010101001011010100111000111111010001110000100111010112212212112222221111121121222211212222121211112221111112122212121211122111111111111111111", "positions_angstrom": [[9.582, 2.501, 9.975], [10.06, 7.42, 6.271], [2.42, 7.739, 7.409], [3.404, 8.054, 9.746], [8.866, 5.192, 13.125], [0.337, 3.344, 9.316], [6.794, 5.679, 10.244], [6.4, 3.985, 6.817], [7.387, 0.686, 10.989], [2.797, 5.667, 13.883], [0.002, 7.309, 14.334], [7.18, 6.887, 5.965], [9.618, 8.591, 7.323], [3.692, 0.536, 15.66], [2.889, 2.609, 8.334], [1.141, 9.439, 10.19], [3.517, 1.116, 11.754], [7.957, 4.851, 9.463], [6.654, 5.325, 5.875], [3.69, 2.686, 12.06], [2.307, 5.9, 5.614], [6.117, 7.909, 5.234], [3.871, 4.197, 11.612], [0.992, 3.598, 6.808], [4.006, 4.316, 10.0], [8.722, 7.001, 5.405], [1.033, 6.876, 10.439], [6.251, 1.048, 8.381], [8.091, 9.01, 7.688], [4.907, 0.392, 11.531], [3.432, 8.661, 8.26], [2.496, 1.04, 10.482], [8.761, 3.676, 13.647], [0.709, 1.144, 8.255], [8.462, 3.62, 10.414], [4.889, 4.062, 7.387], [9.936, 6.564, 10.649], [2.571, 5.163, 8.088], [4.986, 8.916, 5.859], [2.737, 8.178, 12.167], [1.722, 0.254, 9.303], [9.845, 5.487, 11.879], [0.806, 8.001, 5.367], [0.138, 6.085, 7.032], [6.625, 2.439, 6.236], [2.123, 9.145, 14.68], [8.682, 1.654, 8.886], [0.221, 8.285, 13.05], [10.138, 1.418, 11.019], [9.23, 5.864, 9.355], [6.222, 6.024, 11.725], [2.778, 10.134, 8.252], [2.069, 8.088, 10.665], [1.266, 2.675, 8.142], [3.678, 4.028, 8.454], [6.469, 0.862, 6.757], [5.256, 4.79, 12.165], [3.41, 10.138, 14.362], [10.296, 8.251, 15.641], [7.447, 4.266, 8.017], [7.717, 10.283, 6.7], [4.834, 8.659, 7.465], [3.55, 8.438, 5.173], [7.483, 0.694, 9.385], [1.484, 5.181, 6.862], [7.299, 7.582, 7.45], [2.851, 0.489, 13.104], [7.924, 9.615, 9.162], [9.121, 7.913, 10.973], [5.354, 0.035, 5.832], [6.967, 10.212, 13.37], [2.321, 7.546, 5.795], [1.53, 6.662, 14.175], [9.259, 9.581, 17.671], [3.5, 4.532, 22.776], [5.945, 8.026, 22.824], [3.96, 2.972, 17.67], [6.264, 6.274, 21.012], [7.381, 1.026, 21.292], [1.214, 8.085, 19.224], [3.544, 6.271, 20.816], [6.796, 9.784, 17.239], [1.501, 2.736, 17.083], [8.798, 9.774, 20.815], [7.382, 4.525, 21.298], [8.752, 8.026, 22.773], [3.498, 1.027, 22.767], [2.133, 8.023, 21.294], [5.94, 1.022, 22.817], [2.73, 4.535, 17.043], [6.982, 1.008, 19.233], [6.672, 2.453, 17.146], [0.422, 9.915, 18.792], [9.266, 6.687, 17.794], [8.746, 1.028, 22.768], [6.751, 6.548, 17.306], [7.746, 3.058, 15.254], [10.046, 6.274, 22.401], [1.424, 10.103, 17.053], [2.133, 4.525, 21.298], [4.798, 9.772, 22.395], [6.263, 2.776, 21.01], [1.018, 9.775, 21.014], [8.261, 4.901, 17.852], [8.167, 1.044, 15.478], [5.944, 4.521, 22.827], [9.546, 0.149, 13.501], [8.792, 2.779, 20.816], [4.795, 6.272, 22.403], [2.13, 1.026, 21.296], [3.543, 2.782, 20.817], [0.562, 6.239, 18.733], [7.385, 8.024, 21.297], [5.585, 2.575, 18.736], [1.014, 6.273, 21.007], [1.776, 1.04, 19.17], [4.095, 6.655, 13.978], [6.98, 8.014, 19.251], [0.311, 2.846, 18.705], [8.75, 4.532, 22.773], [3.546, 9.772, 20.811], [1.013, 2.774, 21.006], [4.434, 5.574, 17.379], [1.43, 6.023, 17.039], [4.438, 8.168, 18.612], [1.877, 4.522, 19.137], [2.897, 1.191, 17.361], [5.515, 7.439, 11.929], [10.045, 9.773, 22.403], [5.439, 6.52, 18.85], [0.695, 8.022, 22.823], [0.689, 1.026, 22.825], [4.795, 2.774, 22.402], [6.672, 4.502, 19.129], [0.693, 4.522, 22.824], [3.003, 4.587, 15.054], [3.502, 8.025, 22.766], [5.685, 9.655, 18.886], [10.044, 2.775, 22.4], [8.047, 8.14, 16.843], [9.856, 4.576, 19.082], [8.208, 0.95, 17.544], [6.269, 9.773, 21.004], [8.792, 6.276, 20.815], [6.233, 9.091, 14.175], [6.314, 0.265, 12.017], [4.498, 0.757, 18.565], [7.899, 4.924, 15.919], [8.208, 0.25, 14.161], [5.967, 3.775, 14.78], [9.435, 6.148, 14.33], [2.697, 5.054, 12.377], [4.339, 7.853, 12.854], [6.993, 8.054, 15.093], [1.06, 9.207, 15.839], [9.774, 1.144, 18.888], [1.764, 8.289, 13.371], [9.108, 2.991, 17.253], [9.479, 9.912, 11.682], [5.825, 5.753, 15.256], [7.38, 5.839, 12.889], [4.653, 9.148, 13.925]]}, "structure_after_r2SCAN": {"cell_angstrom": [10.5, 10.5, 28.0], "elements": "Si Si O O Si O O Si O Si Si Si O O O O Si Si O O O O Si O O O O O Si O Si O O O O O Si O Si O Si O O O O O O O O O Si O Si Si Si Si O Si O O O O O Si Si O O O O O O Si O O O O O O Hf O O O O O Hf O O Hf O Hf O O Hf O O O Hf Hf O Hf Hf O O Hf O O O O Hf Hf O Hf Hf Hf O O O O Hf O O O O O O O Hf O Hf Hf O O Hf O O O O Hf Hf Hf O Hf O O Be Be O O Be O O O Be O Be O Be O Ce Ce O O", "tags": "100111101110010111010010101001011010100111000111111010001110000100111010112212212112222221111121121222211212222121211112221111112122212121211122111111111111111111", "positions_angstrom": [[9.557, 2.538, 10.001], [10.06, 7.42, 6.271], [2.42, 7.739, 7.409], [3.355, 8.052, 9.748], [8.762, 5.272, 13.097], [0.326, 3.339, 9.315], [6.739, 5.719, 10.229], [6.4, 3.985, 6.817], [7.304, 0.677, 10.995], [2.615, 5.663, 13.766], [-0.13, 7.342, 14.354], [7.18, 6.887, 5.965], [9.618, 8.591, 7.323], [3.426, 0.598, 15.666], [2.889, 2.609, 8.334], [1.096, 9.471, 10.158], [3.481, 1.118, 11.717], [7.921, 4.887, 9.454], [6.654, 5.325, 5.875], [3.818, 2.67, 12.012], [2.307, 5.9, 5.614], [6.117, 7.909, 5.234], [3.858, 4.196, 11.583], [0.992, 3.598, 6.808], [4.036, 4.325, 9.985], [8.722, 7.001, 5.405], [0.959, 6.908, 10.419], [6.251, 1.048, 8.381], [8.091, 9.01, 7.688], [4.792, 0.262, 11.481], [3.432, 8.661, 8.26], [2.44, 1.086, 10.467], [8.612, 3.743, 13.586], [0.709, 1.144, 8.255], [8.43, 3.664, 10.405], [4.889, 4.062, 7.387], [9.854, 6.638, 10.631], [2.571, 5.163, 8.088], [4.986, 8.916, 5.859], [2.611, 8.229, 12.139], [1.711, 0.264, 9.283], [9.749, 5.555, 11.862], [0.806, 8.001, 5.367], [0.138, 6.085, 7.032], [6.625, 2.439, 6.236], [1.97, 9.2, 14.619], [8.684, 1.638, 8.936], [0.066, 8.33, 13.06], [10.079, 1.495, 11.099], [9.175, 5.913, 9.336], [6.147, 6.125, 11.683], [2.778, 10.134, 8.252], [1.99, 8.121, 10.621], [1.266, 2.675, 8.142], [3.678, 4.028, 8.454], [6.469, 0.862, 6.757], [5.173, 4.91, 12.172], [3.236, 10.207, 14.341], [10.263, 8.25, 15.659], [7.447, 4.266, 8.017], [7.717, 10.283, 6.7], [4.834, 8.659, 7.465], [3.55, 8.438, 5.173], [7.468, 0.683, 9.395], [1.484, 5.181, 6.862], [7.299, 7.582, 7.45], [2.751, 0.585, 13.073], [7.903, 9.613, 9.158], [9.056, 7.986, 10.957], [5.354, 0.035, 5.832], [6.819, 10.135, 13.328], [2.321, 7.546, 5.795], [1.384, 6.679, 14.059], [8.771, 9.641, 17.55], [2.912, 4.64, 22.677], [5.357, 8.135, 22.725], [3.534, 3.077, 17.511], [5.677, 6.383, 20.913], [6.794, 1.135, 21.193], [0.692, 8.162, 19.101], [2.956, 6.38, 20.717], [6.237, 9.95, 17.183], [1.053, 2.806, 16.961], [8.211, 9.882, 20.716], [6.794, 4.634, 21.199], [8.165, 8.135, 22.674], [2.911, 1.136, 22.668], [1.545, 8.132, 21.194], [5.352, 1.13, 22.718], [2.231, 4.597, 16.907], [6.46, 1.129, 19.14], [6.325, 2.711, 17.128], [-0.033, 10.002, 18.619], [8.704, 6.749, 17.767], [8.158, 1.137, 22.669], [6.184, 6.467, 17.249], [7.556, 3.14, 15.142], [9.459, 6.382, 22.302], [1.052, 10.225, 16.953], [1.545, 4.634, 21.199], [4.21, 9.88, 22.296], [5.676, 2.885, 20.91], [0.431, 9.883, 20.915], [7.734, 4.915, 17.78], [7.73, 1.115, 15.423], [5.356, 4.63, 22.728], [9.367, 0.169, 13.63], [8.204, 2.888, 20.716], [4.208, 6.381, 22.304], [1.542, 1.135, 21.197], [2.955, 2.891, 20.718], [0.026, 6.304, 18.598], [6.797, 8.132, 21.198], [5.116, 2.727, 18.635], [0.426, 6.382, 20.908], [1.269, 1.165, 19.065], [3.892, 6.683, 13.875], [6.479, 8.144, 19.09], [-0.164, 2.929, 18.576], [8.163, 4.64, 22.674], [2.958, 9.88, 20.712], [0.425, 2.883, 20.907], [3.787, 5.683, 17.451], [0.804, 5.957, 16.883], [3.922, 8.286, 18.526], [1.338, 4.596, 19.04], [2.458, 1.305, 17.263], [5.426, 7.528, 11.934], [9.458, 9.882, 22.304], [4.851, 6.596, 18.779], [0.107, 8.13, 22.724], [0.101, 1.135, 22.726], [4.207, 2.883, 22.303], [6.136, 4.606, 19.094], [0.106, 4.631, 22.725], [2.768, 4.618, 14.97], [2.914, 8.134, 22.667], [5.103, 9.804, 18.815], [9.456, 2.883, 22.301], [7.386, 8.2, 17.052], [9.32, 4.639, 19.006], [7.719, 1.03, 17.478], [5.681, 9.881, 20.905], [8.204, 6.385, 20.716], [6.017, 9.099, 14.154], [6.207, 0.164, 11.957], [3.976, 0.916, 18.557], [7.592, 5.029, 15.812], [7.974, 0.264, 14.16], [5.768, 3.798, 14.613], [9.317, 6.168, 14.334], [2.599, 4.985, 12.288], [4.175, 7.931, 12.789], [6.641, 8.048, 15.153], [0.878, 9.278, 15.743], [9.283, 1.213, 18.795], [1.616, 8.303, 13.336], [8.74, 3.054, 17.114], [9.429, 9.991, 11.758], [5.607, 5.782, 15.044], [7.286, 5.948, 12.866], [4.463, 9.197, 13.921]]}, "run_times": ["melt and quench of 2 cells with the learned potential PET-MAD, 64 runs (162 atoms): 1,854 to 4,591 s each on 4 vCPUs (AMD EPYC, Intel Xeon).", "r²SCAN relaxation, 128 runs (162 atoms): 320 to 6,192 s each on 16 vCPUs (AMD EPYC, Intel Xeon).", "HSE06 single point, 4 runs (162 atoms): 455 to 1,738 s each on 16 vCPUs (AMD EPYC, Intel Xeon)."]}